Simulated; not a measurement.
{"formula": "CaNi5As3", "space_group": "Cmcm", "property": "relaxed structure and formation energy", "method": {"name": "r²SCAN", "program": "dft", "known_error": "On compounds other than oxides and halides in our tests, it missed measured formation enthalpies by 0.06 eV per atom and volumes by 1.6% on average. Its competing phases and elements may have used any of our builds. Put on one zero, their energies agreed within 0.13 meV per atom in nine of ten, but about one magnetic run in fifty ended in another state."}, "notes": ["A learned potential took the relaxation's first steps, and DFT finished it. No distortion of lower symmetry was looked for, except any that an order of spins or orbitals brings, so the crystal may be unstable against one.", "The hull is built from a list of measured and predicted phases of these elements, in the same method. Most of those were relaxed by a learned potential and then loosely by DFT, which in a few left the potential's cell as it was.", "In our tests the cohesive energies of 22 transition metals missed by 0.4 eV per atom on average, and a compound carries its elements' errors in proportion.", "The states at the Fermi level are averaged over about 0.1 eV.", "A label such as Ni1 counts that element's sites, in the structure's order.", "The formation energy is relative to fcc Ca, ferromagnetic fcc Ni and black As (not its usual form).", "Our list of phases has no other structure of this formula, so none was compared."], "structure": {"cell": {"a": 3.676, "b": 12.1, "c": 11.729}, "sites": [["Ca", "4c", 0, 0.1618, 0.25], ["Ni", "4a", 0, 0, 0], ["Ni", "8f", 0, 0.194, 0.568], ["Ni", "8f", 0, 0.4524, 0.1443], ["As", "4c", 0, 0.8845, 0.25], ["As", "8f", 0, 0.3787, 0.5443]], "relaxed_in": "r²SCAN", "before_relaxation": {"source": "a calculated one from the Alexandria database", "space_group": "Cmcm", "cell": {"a": 3.721, "b": 12.238, "c": 11.815}, "sites": [["Ca", "4c", 0, 0.1618, 0.25], ["Ni", "4a", 0, 0, 0], ["Ni", "8f", 0, 0.1944, 0.5676], ["Ni", "8f", 0, 0.4518, 0.1446], ["As", "4c", 0, 0.8852, 0.25], ["As", "8f", 0, 0.3791, 0.5445]]}}, "values": {"formation_energy_eV_per_atom": -0.536, "energy_above_hull_meV_per_atom": 0, "cohesive_energy_eV_per_atom": 4.31, "band_gap_eV": 0.0, "states_at_fermi_level_per_eV_per_atom": 0.48, "unenhanced_sommerfeld_coefficient_mJ_per_K2_per_mol_of_atoms": 1.14, "density_g_per_cm3": 7.11, "volume_Å3_per_atom": 14.49, "magnetic_order": "none", "dimensions_of_bonding": 3, "is_polar": false, "nearest_neighbours_Å": {"Ni–As": 2.25, "Ca–As": 3.07}, "neighbours": {"Ca": "7 As (4 at 3.07, 2 at 3.26 and 1 at 3.35 Å) and 8 Ni (4 at 3.31 and 4 at 3.37 Å)", "Ni1": "4 As at 2.41 Å and 6 Ni (2 at 2.48 and 4 at 2.56 Å) [2 more As at 3.25 Å]", "Ni2": "4 As (1 at 2.25, 1 at 2.34 and 2 at 2.43 Å) and 5 Ni (1 at 2.48, 2 at 2.71 and 2 at 2.78 Å) [NiAs₄ tetrahedron, angles 99 to 121°]", "Ni3": "4 As (3 at 2.36 and 1 at 2.39 Å) and 5 Ni (1 at 2.48, 2 at 2.56 and 2 at 2.71 Å)", "As1": "6 Ni (2 at 2.34 and 4 at 2.36 Å) and 3 Ca (2 at 3.26 and 1 at 3.35 Å)", "As2": "7 Ni at 2.25 to 2.43 Å and 2 Ca at 3.07 Å"}, "shortest_distances_of_other_pairs_Å": {"Ca–Ca": 3.68}, "lowest_mixture_of_other_formulas": [{"formula": "Ca2Ni12As7", "space_group": "P-6", "share_of_atoms": 0.778, "formation_energy_eV_per_atom": -0.487, "structure_is_from": "the Materials Project"}, {"formula": "CaNi3As2", "space_group": "C2/m", "share_of_atoms": 0.222, "formation_energy_eV_per_atom": -0.635, "structure_is_from": "Alexandria"}], "energy_above_that_mixture_meV_per_atom": -16}, "notes_on_the_results": {"notes": ["Through its 7 As, Ca shares faces with 2 Ca, edges with 14 Ni, and corners with 4 Ca and 18 Ni. Through its 4 As, Ni1 shares edges with 2 Ca and 8 Ni, and corners with 4 Ca and 8 Ni (Ni–As–Ni 129 to 133°). Through its 4 As, Ni2 shares edges with 3 Ca and 5 Ni, and corners with 3 Ca and 13 Ni (Ni–As–Ni 99 to 143°). Through its 4 As, Ni3 shares edges with 3 Ca and 6 Ni, and corners with 4 Ca and 10 Ni (Ni–As–Ni 102 to 143°).", "The relaxed crystal is itself among the listed phases, one built by analogy with a form of SrNi₅As₃.", "No lower state came from starting with parallel or opposed spins."]}, "run_times": {"relaxation_and_ground_state": ["The learned potential PET-OMat, first guess at the structure, which DFT may not use (18 atoms): 12 s on 4 vCPUs (AMD EPYC).", "r²SCAN single point, 2 runs (18 atoms): 31 s (180 k-points, light settings) and 50 s (48 k-points, spin-polarised) on 4 vCPUs (Intel Xeon).", "r²SCAN single point, 11 runs (18 atoms): from 11 s to 62 s (both of those: 180 k-points, spin-polarised, light settings) on 16 vCPUs, summing to 5.9 min.", "r²SCAN relaxation (18 atoms, 180 k-points, 5 steps): 26 s on 16 vCPUs (Intel Xeon).", "r²SCAN single point with band energies (18 atoms, 192 k-points, bands at 147 k-points): 50 s on 16 vCPUs (Intel Xeon).", "Together these used 2.0 vCPU-hours."]}}